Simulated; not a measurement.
{"formula": "K2GeSe2S", "space_group": "C2/m", "property": "relaxed structure and formation energy", "method": {"name": "r²SCAN+rVV10", "program": "dft"}, "notes": ["A learned potential took the relaxation's first steps, and DFT finished it. No distortion of lower symmetry was looked for, except any that an order of spins or orbitals brings, so the crystal may be unstable against one.", "The hull is built from a list of measured and predicted phases of these elements, in the same method. Most of those were relaxed by a learned potential and then loosely by DFT, which in a few left the potential's cell as it was.", "A label such as K1 counts that element's sites, in the structure's order.", "The formation energy is relative to bcc K, diamond Ge, trigonal Se and orthorhombic S₈.", "The gap in r²SCAN+rVV10 is typically 20 to 30% too narrow, by our tests."], "caution": "Some of these results are doubtful; see the notes after them.", "structure": {"cell": {"a": 13.55, "b": 6.782, "c": 9.64, "beta": 125.93}, "sites": [["K", "4i", 0.0849, 0, 0.3633], ["K", "4i", 0.3079, 0, 0.1815], ["Ge", "4i", 0.3802, 0, 0.815], ["Se", "4i", 0.1943, 0, 0.7715], ["Se", "4i", 0.3872, 0, 0.5828], ["S", "4g", 0, 0.2514, 0]], "relaxed_in": "r²SCAN+rVV10", "before_relaxation": {"source": "a calculated one from the Open Quantum Materials Database", "space_group": "C2/m", "cell": {"a": 13.89, "b": 6.897, "c": 9.893, "beta": 125.64}, "sites": [["K", "4i", 0.0894, 0, 0.3766], ["K", "4i", 0.3146, 0, 0.1818], ["Ge", "4i", 0.3817, 0, 0.8195], ["Se", "4i", 0.1982, 0, 0.7777], ["Se", "4i", 0.3862, 0, 0.5879], ["S", "4g", 0, 0.2545, 0]]}}, "values": {"formation_energy_eV_per_atom": -1.044, "energy_above_hull_meV_per_atom": 1, "cohesive_energy_eV_per_atom": 3.44, "band_gap_eV": 2.11, "gap_is_direct": false, "least_direct_gap_eV": 2.14, "density_g_per_cm3": 3.16, "volume_Å3_per_atom": 29.89, "magnetic_order": "none", "dimensions_of_bonding": 3, "is_polar": false, "nearest_neighbours_Å": {"Ge–S": 2.29, "Ge–Se": 2.3, "K–Se": 3.2}, "neighbours": {"K1": "5 Se at 3.20 to 3.42 Å and 2 S at 3.43 Å [distorted KSe₅S₂ pentagonal bipyramid]", "K2": "5 Se (1 at 3.30, 2 at 3.35 and 2 at 3.42 Å) and 2 S at 3.85 Å [2 more S at 4.25 Å]", "Ge": "2 S at 2.29 Å and 2 Se at 2.30 Å [GeS₂Se₂ tetrahedron, angles 95 to 119°]", "Se1": "1 Ge at 2.30 Å and 5 K at 3.20 to 3.42 Å", "Se2": "1 Ge at 2.30 Å and 5 K (1 at 3.33, 2 at 3.35 and 2 at 3.42 Å)", "S": "2 Ge at 2.29 Å (85° apart) and 4 K (2 at 3.43 and 2 at 3.85 Å)"}, "shortest_distances_of_other_pairs_Å": {"Ge–Ge": 3.11, "K–Ge": 3.81}, "lowest_mixture_of_other_formulas": [{"formula": "K2GeSe3", "space_group": "P-1", "share_of_atoms": 0.5, "formation_energy_eV_per_atom": -1.009, "structure_is_from": "the Materials Project"}, {"formula": "K2GeSeS2", "space_group": "P-1", "share_of_atoms": 0.5, "formation_energy_eV_per_atom": -1.08, "structure_is_from": "OQMD"}], "energy_above_that_mixture_meV_per_atom": 1}, "notes_on_the_results": {"notes": ["Through its 2 Se and 2 S, Ge shares an edge with 1 Ge. That count leaves out K.", "Another structure of this formula, one from OQMD in space group P-1, lies 2 meV per atom below the crystal, which counts as a tie, and has nearly the same volume.", "No moments survive from a start with parallel spins.", "The band gap is indirect, from the zone-boundary point k = (1, 0, 0) to the zone-boundary point k = (1, 0, −0.5). The least direct gap lies at the zone-boundary point k = (1, 0, −0.5). Here k is in the reciprocal axes of the conventional cell."], "on_the_method": {"known_error": "On compounds with a large volume per atom in our tests, it missed measured formation enthalpies by 0.06 eV per atom and volumes by 1.7% on average. Its competing phases and elements may have used any of our builds. Put on one zero, their energies agreed within 0.13 meV per atom in nine of ten, but about one magnetic run in fifty ended in another state."}}, "run_times": {"relaxation_and_ground_state": ["The learned potential PET-MAD, first guess at the structure, which DFT may not use (12 atoms): 12 s on 4 vCPUs (AMD EPYC).", "r²SCAN+rVV10 single point (12 atoms, 30 k-points, spin-polarised): 24 s on 4 vCPUs (Intel Xeon).", "r²SCAN+rVV10 single point (12 atoms, 108 k-points): 10 s on 16 vCPUs (Intel Xeon).", "r²SCAN+rVV10 relaxation (12 atoms, 30 k-points, 5 steps): 11 s on 16 vCPUs (Intel Xeon).", "r²SCAN+rVV10 single point with band energies, 2 runs (12 atoms, 30 k-points): 9 s (bands at 62 k-points) and 10 s (bands at 26 k-points) on 16 vCPUs (Intel Xeon).", "Together these used 13 vCPU-minutes."]}}